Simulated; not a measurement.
{"formula": "CaSnO3", "space_group": "R-3", "property": "point defect", "of": {"defect": "Cl on O's site"}, "method": {"name": "HSE06 supercell at one k-point, with the atoms held where r²SCAN left them after a search in PBEsol, and corrected for its size", "program": "VASP 6.6.1, with our DFT code for the band gap and the permittivities, and pydefect 0.10.1 for the correction", "known_error": "Twenty donors' levels were 0.13 eV from measured ones on average, but the eight deeper than 0.1 eV were 0.3 off and the worst 1.2."}, "notes": ["Charges from +1 to −1 were calculated, in a supercell of 60 atoms whose images lie 9.8 Å apart. There, at one mean-value k-point, away from Γ, VASP relaxed nine defect structures with PBEsol, and then, with r²SCAN, the best at each charge that the defect held. A relaxation stops, often at its first step in the second functional, once it is predicted to gain under 4 meV more in the first or 8 meV in the second, and that gain is counted. One that runs out of steps may have up to 50 meV left. The size correction (after Kumagai and Oba) uses a static permittivity of 10.1.", "VASP then ran HSE06 on three of the defect's structures and on the perfect cell, with the atoms held. Those are the states that were stable in r²SCAN or might become so, and the hybrid hasn't tested any other charge. The valence-band top is the perfect cell's highest level, moved by r²SCAN's step from its k-point to the true top, and the gap of 4.8 eV is HSE06's by our DFT code. These values leave out spin–orbit coupling, which hardly changes the ground state's gap.", "Only the nearest neighbours are listed, so longer bonds may be left out.", "The remaining notes are on the crystal's structure and ground state.", "A real form can lie above another if it is made at high pressure or temperature. DFT can also misrank two forms, as r²SCAN puts rutile above anatase, and hcp Co above bcc.", "The gap in r²SCAN is typically 20 to 30% too narrow, by our tests."], "caution": "Some of these results are doubtful; see the notes after them.", "values": {"host_band_gap_eV": 4.79, "stable_charges": null, "transition_levels": [{"charges": "+1/-1", "above_valence_band_eV": null, "below_conduction_band_eV": null}]}, "structure": {"cell": {"a": 5.502, "c": 15.3}, "sites": [["Ca", "6c", 0, 0, 0.1376], ["Sn", "6c", 0, 0, 0.3456], ["O", "18f", 0.0195, 0.3885, 0.924]], "relaxed_in": "r²SCAN", "starting_structure": "a measured one from the Crystallography Open Database"}, "ground_state": {"method": "r²SCAN", "program": "our DFT code", "energy_above_hull_meV_per_atom": 13, "magnetic_order": "none"}, "notes_on_the_results": {"notes": ["As the Fermi level rises through the gap, the defect's charge seems to go from +1 to −1. (+1/−1) isn't settled: at a charge of 0, the study in r²SCAN, with self-interaction taken out, traps its electron, and the hybrid binds it less than that study does, and by under 0.6 eV if at all, on a structure from that study. Whatever that state's energy, the charges +1 and −1 cross 4.68 eV above the valence-band top and 0.11 eV below the conduction-band bottom, so the donor level is at least that deep. The charge of −1 may not be stable at all, since the state at a charge of 0 may lie lower.", "Counting from the valence-band top, the study from r²SCAN's energies, in the same gap, has (+1/0) at 4.24 eV. That study's energy at a charge of 0 isn't plain r²SCAN's, whose self-interaction tends to spread a carrier. The trapped electron's energy is taken from its orbital, as calculated in the same structure without that carrier. Not all of that study's levels are settled.", "At a charge of +1, it has 2 Sn at 2.43 to 2.66 Å, 2 Ca at 2.55 to 2.63 Å and 1 O at 2.95 Å, where O had 2 Sn at 2.06 to 2.12 Å, 2 Ca at 2.29 to 2.46 Å and 1 O at 2.69 Å, and lies 0.4 Å off the site. At a charge of −1, it has 2 Sn at 2.43 to 2.99 Å, 3 Ca at 2.55 to 3.30 Å and 2 O at 2.92 to 2.95 Å, where O had 2 Sn at 2.06 to 2.12 Å, 2 Ca at 2.29 to 2.46 Å and 1 O at 3.13 Å, and lies 0.6 Å off the site.", "With self-interaction taken out, the study in r²SCAN traps an electron 0.55 eV from the conduction-band bottom, at a charge of 0. Methods can differ by half an eV or more on such a carrier, even on one structure.", "These further numbers aren't settled. A state at a charge of 0 isn't counted, since a carrier is bound less than in r²SCAN with its self-interaction taken out. If it is counted, then by HSE06's own states, at +1, 0 and −1, (+1/0) lies 0.09 eV inside the conduction band.", "No starting structure put a second electron into the first one's distortion, so a state with two may lie lower than any here, which would deepen its level or add one.", "HSE06 often makes so wide a gap too narrow, by a few tenths of an eV or, in the widest, by over 2 eV, so levels may lie further from one edge or both than is given, and one just inside the true gap may be missed.", "The remaining notes are on the crystal's structure and ground state.", "The crystal lies 13 meV per atom above another structure of this formula, a measured one (COD 9015404) in space group Pnma."]}, "run_times": {"this_property": ["Our DFT code, HSE06 single point with band energies (10 atoms, 50 k-points, bands at 2 k-points): 24 s on 16 vCPUs (AMD EPYC).", "Our DFT code, r²SCAN single point with band energies (10 atoms, 196 k-points, bands at 4 k-points): 8 s on 4 vCPUs (AMD EPYC).", "Our DFT code, r²SCAN DFPT Γ-point phonons, permittivity and Born charges with their ground state (10 atoms, 4×4×4 k-mesh, further k-points of its own for the field's response): 13 s on 16 vCPUs (AMD EPYC).", "pydefect, finite-size charge corrections, 15 runs: 1 to 2 s each on 4 vCPUs (AMD EPYC), summing to 28 s.", "Its runs, timed or not, include those on the perfect crystal, and the semilocal search for the defect's structures."]}}